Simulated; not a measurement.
{"formula": "C28H16Cu2FeN12", "space_group": "P-1", "property": "spin–orbit splittings at the band edges", "method": {"name": "r²SCAN with spin–orbit coupling", "program": "dft", "known_error": "In our tests on 11 semiconductors with no atom heavier than tellurium, r²SCAN's split-off energies were typically 5% under the measured ones (in Carrier and Wei, arXiv:cond-mat/0403409), while its gaps are usually too narrow, and its spin splittings have had only one test against measurement (Sakano et al., arXiv:1205.3005)."}, "notes": ["The bands, and so the gap, were made self-consistent with spin–orbit coupling, with no atom moved.", "The crystal has an inversion, which with time reversal keeps every level twofold, so no band's spins are split.", "Coordinates of k are in the reciprocal axes of the conventional cell.", "The remaining notes are on the crystal's structure and ground state.", "The gap in r²SCAN+rVV10 is typically 20 to 30% too narrow, by our tests."], "values": {"r²SCAN_gap_without_the_coupling_eV": 1.48, "r²SCAN_gap_with_the_coupling_eV": 1.47, "valence_top_at": "zone-boundary point k = (0.5, 0, 0)", "conduction_bottom_at": "zone-boundary point k = (0.5, 0.5, 0)", "valence_spin_splitting_meV": 0, "valence_spin_splitting_coefficient_α_eV_Å": 0, "conduction_spin_splitting_meV": 0, "conduction_spin_splitting_coefficient_α_eV_Å": 0}, "structure": {"cell": {"a": 6.69, "b": 7.605, "c": 13.37, "alpha": 75.41, "beta": 84.65, "gamma": 80.38}, "sites": [["Fe", "1a", 0, 0, 0], ["Cu", "2i", 0.4348, 0.398, 0.082], ["C", "2i", 0.0087, 0.8386, 0.2177], ["C", "2i", 0.0361, 0.6034, 0.7638], ["C", "2i", 0.0604, 0.2433, 0.6825], ["C", "2i", 0.0617, 0.7098, 0.6646], ["C", "2i", 0.0892, 0.6588, 0.3881], ["C", "2i", 0.1902, 0.5702, 0.8314], ["C", "2i", 0.2449, 0.7796, 0.6368], ["C", "2i", 0.2688, 0.242, 0.6592], ["C", "2i", 0.2742, 0.8943, 0.5364], ["C", "2i", 0.275, 0.2205, 0.0748], ["C", "2i", 0.3149, 0.651, 0.0364], ["C", "2i", 0.3172, 0.0879, 0.8375], ["C", "2i", 0.3939, 0.7401, 0.7091], ["C", "2i", 0.3969, 0.1599, 0.7389], ["N", "2i", 0.1166, 0.0879, 0.8591], ["N", "2i", 0.1721, 0.1294, 0.0511], ["N", "2i", 0.1988, 0.7872, 0.0223], ["N", "2i", 0.2175, 0.5731, 0.4399], ["N", "2i", 0.2918, 0.9892, 0.4547], ["N", "2i", 0.3662, 0.6381, 0.8052], ["H", "2i", 0.0557, 0.259, 0.3902], ["H", "2i", 0.1034, 0.4526, 0.2094], ["H", "2i", 0.1686, 0.8395, 0.1974], ["H", "2i", 0.1736, 0.4882, 0.9099], ["H", "2i", 0.3256, 0.3065, 0.5825], ["H", "2i", 0.4137, 0.0283, 0.9017], ["H", "2i", 0.4405, 0.8478, 0.2754], ["H", "2i", 0.4641, 0.2055, 0.3108]], "relaxed_in": "r²SCAN+rVV10", "starting_structure": "a measured one from the Crystallography Open Database"}, "ground_state": {"method": "r²SCAN+rVV10", "program": "dft", "energy_above_hull_meV_per_atom": 283, "magnetic_order": "none"}, "notes_on_the_results": {"notes": ["Without the coupling, neither edge is a threefold level that lies clear of the other bands, so no split-off energy is given.", "The remaining notes are on the crystal's structure and ground state.", "Its volume ends 6% smaller than in the measured structure from which it began. The calculation leaves out thermal and zero-point expansion."]}, "run_times": {"this_property": ["r²SCAN single point, 2 runs (59 atoms): 10 s (18 k-points) and 24 s (80 k-points) on 16 vCPUs (AMD EPYC).", "r²SCAN single point with band energies, 3 runs (59 atoms, 18 k-points): from 16 s (bands at 15 k-points) to 33 s (bands at 88 k-points) on 16 vCPUs (AMD EPYC), summing to 78 s.", "r²SCAN+SOC single point with band energies (59 atoms, 18 k-points, with a search for the band edges over many further k-points): 39 s on 16 vCPUs (AMD EPYC).", "Together these used 40 vCPU-minutes."]}}